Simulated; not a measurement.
{"formula": "Mg2Pd2Zn15", "space_group": "R-3m", "property": "Bader charges", "method": {"name": "r²SCAN, with Bader's analysis of the density", "program": "our DFT code", "known_error": "In our tests on over 100 crystals, our DFT code's and VASP's mean charges of an element differed by 0.01 e in the median, and by about 0.3 e at most, in perchlorates, where our DFT code's match a calculation with all the electrons."}, "notes": ["Sites are numbered by element in the order of the structure's list, and are given only where an element's atoms differ by 0.05 e or more.", "A Bader charge is not an oxidation state: in a salt it's usually smaller, and in an alloy it also counts how the atoms share the space.", "Our own script averages the atoms' charges, and gives any maximum of the density on a bond between two like atoms of a non-metal or metalloid to those atoms.", "Electrons between the atoms, as in an electride, count as an atom's unless the density has a maximum there."], "structure": {"cell": {"a": 8.806, "c": 12.819}, "sites": [["Mg", "6c", 0, 0, 0.3303], ["Pd", "6c", 0, 0, 0.1102], ["Zn", "9d", 0.5, 0, 0.5], ["Zn", "18f", 0.2943, 0, 0], ["Zn", "18h", 0.1633, 0.8367, 0.4837]], "relaxed_in": "r²SCAN", "starting_structure": "a calculated one from the Alexandria database"}, "values": {"mean_charges_e": {"Mg": 1.61, "Pd": -0.73, "Zn": -0.12}, "charges_of_unlike_sites_e": {"Zn1": -0.01, "Zn2": -0.14, "Zn3": -0.15}, "mean_basin_volumes_Å3": {"Mg": 7.1, "Pd": 19.6, "Zn": 15.6}}, "ground_state": {"method": "r²SCAN", "program": "our DFT code", "energy_above_hull_meV_per_atom": 69, "magnetic_order": "none"}, "run_times": {"this_property": ["Our DFT code, r²SCAN single point with Bader charges (19 atoms, 400 k-points): 34 s on 16 vCPUs (Intel Xeon)."]}}